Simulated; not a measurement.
{"step": "Ni(CH2CHCH2)(Cp)* + H* → Ni(Cp)* + CH3CHCH2*", "abbreviations": {"Cp": "cyclopentadienyl, C5H5"}, "face": "δ-Ni₂Si(100)", "about": "Part of a network of reactions for the thermal atomic layer deposition of Ni2Si on itself. The slab was cut from the crystal at rev-vdW-DF2's lattice (a = 5.016, b = 3.715, c = 7.040 Å), and is 6.9 Å thick, with its lowest 44% of atoms held and Ni outermost. In rev-vdW-DF2 it had the lowest surface energy, by only 1 to 3%, of 57 endings of 9 low-index faces that aren't polar, each in its smallest cell, at chemical potentials midway between those of the film's equilibria with its two neighbouring solids. In rev-vdW-DF2's tests of this slab with Cl, CO and an adatom, a finer k-mesh than the energies' moved an energy of adsorption by up to 0.007 eV (0.5%), a wider cell (where the site was the same) by 0.009 eV (0.7%), and more held layers by 0.07 eV (5.0%), where the percentages are of those energies' mean size. The film is taken to be this form of the crystal, though it may grow in another, or be amorphous.", "method": "Plane-wave PAW DFT in our DFT code. rev-vdW-DF2 made the structures and vibrations, from starts that learned potentials proposed, and r²SCAN+rVV10, optB88-vdW and RPBE are single points on those structures. optB88-vdW is close kin to rev-vdW-DF2, so their agreement shows little, and RPBE has no dispersion, so it binds large fragments too weakly. A star marks what is adsorbed. Each fragment is alone in its cell on a clean face, where a film that grows is crowded and rough. Energies are electronic, with no zero-point energy unless they say so. The slab is Ni48Si24, with its lowest 32 atoms held, in a cell of 1.05 nm² by 22.5 Å, with a dipole correction. Its k-mesh is 2×2 shifted for structures and 3×3 for energies, which are extrapolated from a Gaussian smearing of 0.2 eV. Each energy had a search for lower electronic states. rev-vdW-DF2's also tested for a magnet, and the other methods have spin only where it found one. Wavenumbers are with the slab held still, so by the reduced mass the stretch of a bond to one of its atoms is too low, by up to about half where that atom is much the lighter. Reactants and products are each at their lowest found, and apart, from runs that aren't among those timed here. For a metal complex that any cycle doses, a whole silane, H2, O2, O3 and N2O, that is only among the forms in which it lands from the gas. Atoms count as bonded within 1.22 times the sum of their covalent radii plus 0.1 Å, and hollows of different stacking aren't told apart.", "search": "The learned potential PET-MAD began 64 scans, and refined the lowest. Another learned potential climbed from 32 copies of the lowest tops. DFT tried 1 of the lowest paths, and a lower one may exist. Moves between sites and conformers are taken to be faster than the step. One calculator jumped between all these structures, which is the likely cause of any warning on its trajectory's energy.", "known_errors": ["Against 15 barriers of small molecules on Ru, Rh, Ir and NiAl, derived from measurements (three are those of functionals that match molecular beams, one of them RPBE), the mean absolute error was 0.41 eV (46% of the mean size) in rev-vdW-DF2, 0.50 (55%) in r²SCAN+rVV10, 0.35 (39%) in optB88-vdW and 0.16 (18%) in RPBE. On average rev-vdW-DF2 put the 7 from the gas 0.56 eV (77%) too low, the 5 splittings on the surface 0.29 eV (31%) too low and the 3 recombinations 0.28 eV (22%) too high. In rev-vdW-DF2, 29 differences between them of over 0.2 eV (0.87 on average) were 58% off, and 86% had the right sign. So rev-vdW-DF2 missed our pass mark (0.2 eV and 25%, with differences under 50% off and 85% right in sign). RPBE met it. Trends between faces are barely tested. No measured case had a halogen, a precursor or a large ligand, or was on Mo or a silicide.", "In all 26 whole reactions that were checked against tabulated enthalpies (of metal halides, carbonyls and RuO₄), all four methods put the way from the gaseous precursor to the film too far uphill, by a mean 1.6 to 1.9 eV a molecule (47% to 57% of the mean size). Their spread doesn't show this error, and how it's shared among the steps is unknown.", "A random 162 steps were searched again on PET-MAD alone, about three times as hard and from another seed. In rev-vdW-DF2 its top was over 0.1 eV lower (about 14% of a typical barrier) in 24, and that much higher in 11. Only 10 of the lower ones were converged saddles that lead to the products, and those were at most 0.5 eV lower.", "As a test of the program alone, VASP made r²SCAN+rVV10 single points on the same structures for 1099 steps of smaller fragments without spin. Its barriers differed from our DFT code's by a mean 0.004 eV (0.6% of their mean size), and by at most 0.03."], "outcome": "On the lowest proposed path DFT couldn't converge this step's saddle, so the barrier is only an estimate, which may be too high or too low. The top is no stationary point: DFT relaxed it with its reacting coordinates held where PET-MAD's path was highest, and with springs on any other bond within the adsorbate that was about to part. ", "reaction_energy_eV": {"rev-vdW-DF2": -0.62, "r²SCAN+rVV10": -0.54, "optB88-vdW": -0.79, "RPBE": -0.97, "range": "0.43 eV, 59% of their mean size (0.25 eV without RPBE)", "signs": "agree"}, "in_rev-vdW-DF2": {"apart": {"Ni(CH2CHCH2)(Cp)*": "Ni to 3 Ni and 2 Si; C to 2 Ni; C to 1 Ni (×5)", "H*": "H to 2 Ni", "Ni(Cp)*": "Ni to 4 Ni and 2 Si; C to 1 Ni (×3)", "CH3CHCH2*": "C to 1 Ni (×2)"}, "at_the_top": {"bonds_to_the_slab_Å": {"Ni1–Si(s)": [2.32, 2.41], "Ni1–Ni(s)": [2.6, 2.74], "C2–Ni(s)": [2.01], "C10–Ni(s)": [2.15], "C12–Ni(s)": [2.02], "C16–Ni(s)": [2.08], "C18–Ni(s)": [2.16], "H20–Ni(s)": [1.64]}, "own_bonds_Å": {"C2–C5": 1.46, "C5–C7": 1.38, "C10–C12": 1.43, "Ni1–C14": 2.18, "C12–C14": 1.46, "C14–C16": 1.47, "C10–C18": 1.49, "C16–C18": 1.42, "Ni1–H20": 1.73}, "bader_charge_e": -0.56, "bader_charges_e": {"Ni1": 0.21, "C2": -0.14, "C5": -0.07, "C7": -0.1, "C10": -0.13, "C12": -0.12, "C14": -0.11, "C16": -0.12, "C18": -0.13}, "work_function_eV": {"clean": 4.95, "with_it": 4.02}, "d_band_centre_of_the_bonded_atoms_when_clean_eV": -1.58, "largest_move_of_a_slab_atom_Å": 0.48, "wavenumbers_cm-1": "51 87 104 110 122 142 147 162 181 205 231 286 302 331 362 427 441 566 583 656 670 695 713 734 750 756 838 845 862 866 908 926 932 963 974 992 1006 1035 1045 1166 1202 1218 1256 1268 1282 1349 1371 1382 1419 1507 2954 3014 3038 3047 3048 3059 3077 3080 3096 3141", "structure_Å": "Ni1 0.00 0.00 0.71; C2 0.52 -3.04 1.73; H3 -0.11 -3.82 2.16; H4 1.58 -3.33 1.75; C5 0.29 -1.72 2.31; H6 1.18 -1.20 2.70; C7 -0.95 -1.16 2.57; H8 -1.09 -0.31 3.23; H9 -1.85 -1.69 2.26; C10 2.06 3.24 1.60; H11 2.34 4.30 1.73; C12 0.82 2.68 2.00; H13 -0.01 3.23 2.44; C14 1.01 1.24 2.20; H15 0.48 0.78 3.03; C16 2.44 0.97 2.04; H17 2.95 0.13 2.52; C18 3.09 2.17 1.64; H19 4.15 2.40 1.83; H20 -1.72 0.21 0.80; Ni(s) -0.55 -0.89 -1.82; Ni(s) 1.09 1.03 -1.41; Si(s) -1.07 1.51 -0.69; Si(s) 1.65 -1.09 -0.66; Ni(s) 0.10 -2.77 -0.22; Ni(s) 0.60 3.08 0.03; Ni(s) 3.10 0.67 0.09; Ni(s) -2.58 -0.23 -0.52"}}, "doubts": ["Some of these results are doubtful; see the notes after them."], "notes_on_the_results": {"doubts": ["Ni(CH2CHCH2)(Cp)* has a ring that lies on the slab, and holds its Ni by only one carbon, so it's well on the way to splitting."]}, "run_times": ["a search for a fragment's poses with the learned potential PET-MAD (91 atoms): 1,487 s on 16 vCPUs (AMD EPYC).", "a search for a step's saddles with the learned potential PET-MAD (92 atoms): 3,813 s on 16 vCPUs (AMD EPYC).", "rev-vdW-DF2 search for a saddle and its ends in our DFT code, with the learned potential PET-MAD choosing the steps (92 atoms): 3,588 s on 16 vCPUs (AMD EPYC).", "rev-vdW-DF2 relaxation of a slab in our DFT code (72 atoms): 23 s on 16 vCPUs (AMD EPYC).", "rev-vdW-DF2 single point on a slab in our DFT code, with a search for lower electronic states, 3 runs (72 to 92 atoms): 21 to 225 s each on 16 vCPUs (AMD EPYC).", "r²SCAN+rVV10 single point on a slab in our DFT code, with a search for lower electronic states, 2 runs (72 to 92 atoms): 89 to 150 s each on 16 vCPUs (AMD EPYC).", "optB88-vdW single point on a slab in our DFT code, with a search for lower electronic states, 2 runs (72 to 92 atoms): 32 to 74 s each on 16 vCPUs (AMD EPYC, Intel Xeon).", "RPBE single point on a slab in our DFT code, with a search for lower electronic states, 2 runs (72 to 92 atoms): 26 to 53 s each on 16 vCPUs (AMD EPYC, Intel Xeon).", "searches for saddles and their ends with a learned potential, and not DFT (92 atoms): 13 s on one shared H100.", "rev-vdW-DF2 force constants of an adsorbate by finite differences in our DFT code, 4 runs (92 atoms): 417 to 1,310 s each on 16 vCPUs (AMD EPYC, Intel Xeon)."]}